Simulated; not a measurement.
{"formula": "K6H2ClF3", "space_group": "C2/m", "property": "effective masses", "method": {"name": "r²SCAN without spin–orbit coupling or phonons, as the bare bands' conductivity masses, averaged over each edge's carriers at 300 K", "program": "The DFT code and BoltzTraP2 26.3.1", "known_error": "We have no test on bands as narrow as its holes', whose masses depend strongly on the functional, and whose real carriers often hop as small polarons, while in our tests the electrons' masses of 12 semiconductors were 8% off HSE06's."}, "notes": ["A carrier's mass is the harmonic mean over directions.", "The distance to the next band is the least at one k-point, among the states within 0.1 eV of the edge.", "Values are capped at 50 mₑ. A heavier mass is only rough, and the interpolation's noise can make it far too light.", "Coordinates of k are in the reciprocal axes of the conventional cell.", "The remaining notes are on the crystal's structure and ground state.", "The gap in r²SCAN is typically 20 to 30% too narrow, by our tests."], "values": {"electron_mass_mₑ": 0.9, "electron_masses_by_direction_mₑ": {"along b": 0.73, "at 11° from the normal to the ab plane": 0.85, "at 11° from a": 1.3}, "electron_density_of_states_mass_mₑ": 0.91, "effective_density_of_conduction_states_at_300_K_per_cm3": 2.2e+19, "conduction_bottom_at": "zone-boundary point k = (1, 0, −0.5)", "distance_to_the_next_conduction_band_eV": 0.7, "hole_mass_mₑ": 8.2, "hole_masses_by_direction_mₑ": {"along b": 2.9, "at 22° from [101]": "over 50", "at 19° from [10−1]": "over 50"}, "hole_density_of_states_mass_mₑ": 16, "effective_density_of_valence_states_at_300_K_per_cm3": 1.6e+21, "valence_top_at": "near k = (0.25, 0.42, 0.4)", "distance_to_the_next_valence_band_eV": 0.01}, "structure": {"cell": {"a": 17.314, "b": 3.959, "c": 7.952, "beta": 103.48}, "sites": [["K", "4i", 0.1646, 0, 0.5896], ["K", "4i", 0.1768, 0, 0.0806], ["K", "4i", 0.4955, 0, 0.2786], ["H", "4i", 0.3316, 0, 0.6622], ["Cl", "2a", 0, 0, 0], ["F", "2c", 0, 0, 0.5], ["F", "4i", 0.3331, 0, 0.1712]], "relaxed_in": "r²SCAN", "starting_structure": "a calculated one from the Alexandria database"}, "ground_state": {"method": "r²SCAN", "program": "dft", "energy_above_hull_meV_per_atom": 29, "magnetic_order": "none"}, "notes_on_the_results": {"notes": ["Holes, whose edge lies at a point near k = (0.25, 0.42, 0.4): 2.85 mₑ along b, 68 at 22° from [101] and 610 at 19° from [10−1], with a harmonic mean of 8.17. Their density-of-states mass, with all bands and valleys, is 16.0 mₑ. At the edge's own wavevector, the next band lies 0.15 eV lower. Among the states within 0.1 eV of the edge, that vertical distance falls to about 0.01 eV."]}, "run_times": {"this_property": ["r²SCAN single point with band energies, 5 runs (12 atoms, 36 k-points): from 8 s (bands at 291 k-points) to 17 s (bands at 320 k-points) on 16 vCPUs (Intel Xeon), summing to 63 s.", "r²SCAN single point with band energies (12 atoms, 36 k-points, bands at 1 k-point): 8 s on 4 vCPUs (Intel Xeon).", "BoltzTraP2, band interpolation and Boltzmann transport (12 atoms, 3 bands, 586 irreducible k-points): 8 s on 4 vCPUs (AMD EPYC).", "Together these used 18 vCPU-minutes."]}}